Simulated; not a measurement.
{"formula": "Ba2MnPd3As4", "space_group": "P-4m2", "property": "electric field gradients and quadrupole couplings", "method": {"name": "r²SCAN", "program": "dft", "known_error": "In our tests on 74 crystals, none a known magnet or with a U, 83 quadrupole couplings lay typically 10% from the measured ones, but small ones can be far off, and in four salts with nearly degenerate d orbitals Fe's Mössbauer splittings were mostly 1.6 to 3 times too large."}, "notes": ["The gradients are for atoms at rest. Vzz is the tensor's principal value of largest size. A coupling is the size of eQVzz/h, for the isotope's tabulated quadrupole moment Q (Stone, IAEA, INDC(NDS)-0833, 2021). A site's number counts its element's sites in the structure's order.", "The gradients are those of the magnetic state, whose order, uneven filling of the orbitals or slight distortion can give a site a gradient or an asymmetry that the structure's symmetry forbids. Where it makes a site's atoms differ, the largest is given. An NQR line leaves out the hyperfine field of that order, which would split it.", "The remaining notes are on the crystal's structure and ground state.", "r²SCAN can give a metal moments that are too large, or that the real one lacks, and can choose the wrong order."], "caution": "Some of these results are doubtful; see the notes after them.", "structure": {"cell": {"a": 4.519, "c": 10.475}, "sites": [["Ba", "2g", 0, 0.5, 0.2561], ["Mn", "1a", 0, 0, 0], ["Pd", "1b", 0.5, 0.5, 0], ["Pd", "2g", 0, 0.5, 0.6125], ["As", "1c", 0.5, 0.5, 0.5], ["As", "1d", 0, 0, 0.5], ["As", "2g", 0, 0.5, 0.8706]], "relaxed_in": "r²SCAN", "starting_structure": "a calculated one from the Alexandria database"}, "values": {"sites": {"Ba": {"Vzz_1e21_V_per_m2": -1.48, "asymmetry": 0.02, "isotope": "137Ba", "quadrupole_coupling_size_MHz": 8.44, "highest_NQR_line_MHz": 4.22}, "Mn": {"Vzz_1e21_V_per_m2": 1.94, "asymmetry": 0.0, "isotope": "55Mn", "quadrupole_coupling_size_MHz": 15.5, "highest_NQR_line_MHz": 4.65}, "Pd1": {"Vzz_1e21_V_per_m2": null}, "Pd2": {"Vzz_1e21_V_per_m2": null}, "As1": {"Vzz_1e21_V_per_m2": -15.1, "asymmetry": 0.0, "Vzz_axis": "along c", "isotope": "75As", "quadrupole_coupling_size_MHz": 113, "highest_NQR_line_MHz": 56.7}, "As2": {"Vzz_1e21_V_per_m2": -15.1, "asymmetry": 0.0, "Vzz_axis": "along c", "isotope": "75As", "quadrupole_coupling_size_MHz": 113, "highest_NQR_line_MHz": 56.7}, "As3": {"Vzz_1e21_V_per_m2": -6.18, "asymmetry": 0.51, "Vzz_axis": "at right angles to c", "isotope": "75As", "quadrupole_coupling_size_MHz": 46.5, "highest_NQR_line_MHz": 24.2}}}, "ground_state": {"method": "r²SCAN", "program": "dft", "energy_above_hull_meV_per_atom": 33, "magnetic_order": "antiferromagnetic"}, "notes_on_the_results": {"notes": ["In 10²¹ V/m², Vzz comes out as +1.58 (asymmetry 0.00) at Pd1 and −2.49 (asymmetry 0.33) at Pd2. That isn't given as a value, since it's what is left of large parts that cancel, on which our codes have disagreed.", "By Löwdin's projections, As1's p orbital along the axis of Vzz holds 1.30 electrons, and the two across it 1.09 each on average; As2's p orbital along the axis of Vzz holds 1.30 electrons, and the two across it 1.09 each on average; As3's p orbital along the axis of Vzz holds 1.37 electrons, and the two across it 1.28 each on average. These counts move charge from anions to cations, so they compare only between sites with like neighbours, and to about 0.03 electron. In our tests such counts followed large changes of a gradient, but not always those of about 10%.", "At Ba and Mn, a coarser mesh of k-points may change the gradient by up to a quarter, or by 0.04 × 10²¹ V/m² where it is small."]}, "run_times": {"this_property": ["r²SCAN single point with electric field gradients, 2 runs (20 atoms, spin-polarised): 1.9 min (256 k-points) and 2.6 min (484 k-points) on 16 vCPUs (AMD EPYC).", "r²SCAN single point (20 atoms, 256 k-points, spin-polarised): 2.3 min on 16 vCPUs (AMD EPYC).", "Together these used 1.8 vCPU-hours."]}}